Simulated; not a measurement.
{"formula": "CaS", "space_group": "P6_3/mmc", "property": "band gap", "method": {"name": "HSE06, without phonons or spin–orbit coupling, but for the values that name the coupling", "program": "dft", "known_error": "In our tests on 150 semiconductors to which it gave 1 to 4 eV, HSE06 missed the measured gap by 0.3 eV on average, and was up to about 1 eV too narrow in ionic ones."}, "values": {"band_gap_eV": 3.67, "gap_type": "indirect", "valence_top_at": "Γ", "conduction_bottom_at": "M", "least_direct_gap_eV": 3.98, "least_direct_gap_at": "Γ", "band_gap_with_spin_orbit_eV": 3.64}, "measured": ["Measured on CaS (Fm-3m): band gap 4.43 eV.", "Measured on CaS (NaCl type, Fm-3m): band gap 4.43 eV (single crystal, 2 K, indirect, X conduction band to Gamma valence band).", "Measured on CaS (Fm-3m): band gap 4.4 eV (indirect).", "Measured on CaS (phase not stated): smallest direct gap 5.34 eV (2 K, at X).", "Measured on CaS (Fm-3m): smallest direct gap 5.3 eV.", "Measured on CaS (NaCl type, Fm-3m): smallest direct gap 5.34 eV (single crystal, 2 K, direct gap at X point)."], "structure": {"cell": {"a": 3.959, "c": 6.896}, "sites": [["Ca", "2a", 0, 0, 0], ["S", "2c", "1/3", "2/3", 0.25]], "relaxed_in": "r²SCAN", "starting_structure": "a calculated one from the Alexandria database"}, "ground_state": {"method": "r²SCAN", "program": "dft", "energy_above_hull_meV_per_atom": 96, "band_gap_eV": 3.02, "magnetic_order": "none"}, "notes_on_the_results": {"notes": ["The gap with spin–orbit coupling is HSE06's, less the 0.03 eV that the coupling takes from the gap in r²SCAN on this structure.", "The remaining notes are on the crystal's structure and ground state.", "The crystal lies 96 meV per atom above another structure of this formula, a measured one (COD 9008606) in space group Fm-3m."]}, "run_times": {"this_property": ["HSE06 single point with band energies (4 atoms, 75 k-points, bands at 1 k-point): 8 s on 16 vCPUs (AMD EPYC).", "r²SCAN+SOC single point with band energies (4 atoms, 144 k-points, with a search for the band edges over many further k-points): 5 s on 16 vCPUs (AMD EPYC).", "Together these used 3.5 vCPU-minutes.", "Of these, the runs added for a study of the band edges with spin–orbit coupling (methods run: r²SCAN+SOC) used 80 vCPU-seconds.", "A calculation may also rest on runs that weren't added for it."]}}